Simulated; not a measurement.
{"formula": "Rh", "space_group": "Fm-3m", "property": "the elastic constants, and the bulk, shear and Young's moduli", "method": {"name": "small strains, starting from the crystal as relaxed in SCAN", "program": "VASP 6.6.1", "run_in": "SCAN", "as_run": ["VASP strained the relaxed crystal, in SCAN."], "in_general": "The cell is strained slightly along each independent direction, its atoms are relaxed, and the elastic constants are read from the stresses, in the ground state's own method and magnetic order. The moduli are Hill's means for a dense polycrystal at 0 K. They say how a perfect crystal gives at first, and nothing of when it yields or breaks. Our DFT code, VASP or ABINIT gives the forces and stresses, and our own scripts fit the constants to them. Outside our DFT code they also relax the atoms, and they correct VASP's stress for its cutoff."}, "notes": ["VASP strained the relaxed crystal, in SCAN."], "values": {"bulk_modulus_in_GPa": 294, "shear_modulus_in_GPa": 171, "Young's_modulus_in_GPa": 430}, "structure": {"cell": {"a": 3.786}, "sites": [["Rh", "4a", 0, 0, 0]], "relaxed_in": "SCAN", "starting_structure": "a measured one from the Crystallography Open Database"}, "notes_on_the_results": {"notes": ["Elastic constants in GPa (atoms relaxed under strains of about 2%): C₁₁ = 469, C₁₂ = 206, C₄₄ = 204.", "A polycrystal, by Hill's mean: bulk modulus 294 GPa, shear modulus 171 GPa, Young's modulus 430 GPa, Poisson's ratio 0.26."]}, "run_times": {"this_calculation": ["The learned potential PET-OMat, finite-difference Hessian to precondition DFT's relaxation, 2 runs (1 atom): 1 s each on 4 vCPUs (Intel Xeon).", "VASP, SCAN relaxation in a fixed cell for the elastic constants, 2 runs (1 atom, 30×30×30 k-mesh, 1 step): 2.8 to 3.0 min each on 16 vCPUs.", "Together these used 92 vCPU-minutes."]}}